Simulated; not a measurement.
{"formula": "Ba5Mn3O12F", "space_group": "P6_3/m", "property": "Bader charges", "method": {"name": "r²SCAN+U (U = 1.7 eV on Mn), with Bader's analysis of the density", "program": "our DFT code", "known_error": "In our tests on over 100 crystals, our DFT code's and VASP's mean charges of an element differed by 0.01 e in the median, and by about 0.3 e at most, in perchlorates, where our DFT code's match a calculation with all the electrons."}, "notes": ["A Bader charge is not an oxidation state: in a salt it's usually smaller, and in an alloy it also counts how the atoms share the space.", "Our own script averages the atoms' charges, and gives any maximum of the density on a bond between two like atoms of a non-metal or metalloid to those atoms.", "The remaining notes are on the crystal's structure and ground state.", "In our tests on oxides, the gap in r²SCAN with a U missed measured ones by 0.5 eV on average, and was about as often too wide as too narrow.", "r²SCAN+U can choose the wrong magnetic order, or give one to a crystal that really has none."], "caution": "The crystal's structure or ground state is in some doubt; see the notes after the results.", "values": {"mean_charges_e": {"Ba": 1.65, "Mn": 1.95, "O": -1.1, "F": -0.86}, "mean_basin_volumes_Å3": {"Ba": 24.5, "Mn": 7.8, "O": 16.7, "F": 19.4}}, "structure": {"cell": {"a": 10.369, "c": 7.874}, "sites": [["Ba", "4f", "1/3", "2/3", 0.0013], ["Ba", "6h", 0.2566, 0.0166, 0.25], ["Mn", "6h", 0.0335, 0.6325, 0.25], ["O", "6h", 0.1248, 0.5351, 0.25], ["O", "6h", 0.4811, 0.3276, 0.25], ["O", "12i", 0.0919, 0.7449, 0.0781], ["F", "2a", 0, 0, 0.25]], "relaxed_in": "r²SCAN+U (U = 1.7 eV on Mn)", "starting_structure": "a calculated one from the Materials Project"}, "ground_state": {"method": "r²SCAN+U", "program": "our DFT code", "energy_above_hull_meV_per_atom": 0, "magnetic_order": "ferrimagnetic", "kind_of_order_is_decided_in_this_method": false}, "notes_on_the_results": {"notes": ["The remaining notes are on the crystal's structure and ground state.", "The magnetic order is undecided, since the lowest states are too close to rank with confidence."]}, "run_times": {"this_property": ["Our DFT code, r²SCAN+U single point with Bader charges (42 atoms, 80 k-points, spin-polarised): 4.2 min on 16 vCPUs (AMD EPYC)."]}}